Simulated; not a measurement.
{"formula": "YScPtAg", "space_group": "P4mm", "property": "electric field gradients and quadrupole couplings", "method": {"name": "r²SCAN", "program": "dft", "known_error": "These runs use's own PAW data, which differ from the ground state's."}, "notes": ["The gradients are for atoms at rest. Vzz is the tensor's principal value of largest size. A coupling is the size of eQVzz/h, for the isotope's tabulated quadrupole moment Q (Stone, IAEA, INDC(NDS)-0833, 2021).", "Spin–orbit coupling is left out, which can move the gradients at and beside Pt. In our tests it moved some heavy elements' by next to nothing, and Bi's in Bi₂Se₃ by over half.", "We haven't compared a gradient at Pt with measurement, so the known error doesn't cover it."], "caution": "Some of these results are doubtful; see the notes after them.", "values": {"sites": {"Y": {"Vzz_1e21_V_per_m2": -2.73, "asymmetry": 0.0}, "Sc": {"Vzz_1e21_V_per_m2": 1.16, "asymmetry": 0.0, "isotope": "45Sc", "quadrupole_coupling_size_MHz": 6.18, "highest_NQR_line_MHz": 1.32}, "Pt": {"Vzz_1e21_V_per_m2": -8.09, "asymmetry": 0.0, "Vzz_axis": "along c (towards a neighbouring Ag)"}, "Ag": {"Vzz_1e21_V_per_m2": -0.81, "asymmetry": 0.0}}}, "structure": {"cell": {"a": 3.428, "c": 7.007}, "sites": [["Y", "1a", 0, 0, 0], ["Sc", "1a", 0, 0, 0.4689], ["Pt", "1b", 0.5, 0.5, 0.2597], ["Ag", "1b", 0.5, 0.5, 0.7084]], "relaxed_in": "r²SCAN", "starting_structure": "a calculated one from the Alexandria database"}, "ground_state": {"method": "r²SCAN", "program": "dft", "energy_above_hull_meV_per_atom": 56, "magnetic_order": "none"}, "notes_on_the_results": {"notes": ["By Löwdin's projections in the DFT code, Pt's d orbitals hold 9.04 electrons, and dxy + dx²−y² − (dxz + dyz)/2 − dz² is +0.02, with z along the axis of Vzz. These counts move charge from anions to cations, so they compare only between sites with like neighbours, and to about 0.03 electron. A positive imbalance makes Vzz more positive, but uneven p orbitals, which aren't counted, often outweigh it.", "The gradient at Pt is what is left of large parts that cancel.", "At Y, Sc and Ag, a coarser mesh of k-points may change the gradient by up to a quarter, or by 0.04 × 10²¹ V/m² where it is small."]}, "run_times": {"this_property": ["r²SCAN single point with electric field gradients (4 atoms, 11,638 k-points): 95 s on 4 vCPUs (Intel Xeon).", "r²SCAN single point with electric field gradients on a coarser k-mesh as a check (4 atoms, 4,624 k-points): 74 s on 4 vCPUs (Intel Xeon).", "r²SCAN single point (4 atoms, 2,560 k-points): 30 s on 4 vCPUs (AMD EPYC).", "Together these used 13 vCPU-minutes."]}}